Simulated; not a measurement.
{"formula": "Li8Fe4O11", "space_group": "P1", "property": "electric field gradients and quadrupole couplings", "method": {"name": "r²SCAN+U (U = 2.5 eV on Fe)", "program": "dft", "known_error": "In our tests on 74 crystals, none a known magnet or with a U, 83 quadrupole couplings lay typically 10% from the measured ones, but small ones can be far off, and in four salts with nearly degenerate d orbitals Fe's Mössbauer splittings were mostly 1.6 to 3 times too large."}, "notes": ["The gradients are for atoms at rest. Vzz is the tensor's principal value of largest size. A coupling is the size of eQVzz/h, for the isotope's tabulated quadrupole moment Q (Stone, IAEA, INDC(NDS)-0833, 2021). A site's number counts its element's sites in the structure's order.", "The gradients are those of the magnetic state, whose order, uneven filling of the orbitals or slight distortion can give a site a gradient or an asymmetry that the structure's symmetry forbids. Where it makes a site's atoms differ, the largest is given. An NQR line leaves out the hyperfine field of that order, which would split it.", "The remaining notes are on the crystal's structure and ground state.", "In our tests on oxides, the gap in r²SCAN with a U missed measured ones by 0.5 eV on average, and was about as often too wide as too narrow.", "r²SCAN+U can choose the wrong magnetic order, or give one to a crystal that really has none."], "caution": "Some of these results are doubtful; see the notes after them.", "values": {"sites": {"Li1": {"Vzz_1e21_V_per_m2": 0.157, "asymmetry": 0.86, "Vzz_axis": "at 56° to its shortest bond (to O)", "isotope": "7Li", "quadrupole_coupling_size_MHz": 0.152, "highest_NQR_line_MHz": 0.085}, "Li2": {"Vzz_1e21_V_per_m2": 0.136, "asymmetry": 0.19, "Vzz_axis": "at 26° to its shortest bond (to O)", "isotope": "7Li", "quadrupole_coupling_size_MHz": 0.131, "highest_NQR_line_MHz": 0.066}, "Li3": {"Vzz_1e21_V_per_m2": -0.17, "asymmetry": 0.84, "Vzz_axis": "towards a neighbouring O", "isotope": "7Li", "quadrupole_coupling_size_MHz": 0.164, "highest_NQR_line_MHz": 0.091}, "Li4": {"Vzz_1e21_V_per_m2": 0.112, "asymmetry": 0.27, "Vzz_axis": "at 13° to its shortest bond (to O)", "isotope": "7Li", "quadrupole_coupling_size_MHz": 0.108, "highest_NQR_line_MHz": 0.055}, "Li5": {"Vzz_1e21_V_per_m2": 0.174, "asymmetry": 0.47, "Vzz_axis": "at 90° to its shortest bond (to O)", "isotope": "7Li", "quadrupole_coupling_size_MHz": 0.168, "highest_NQR_line_MHz": 0.087}, "Li6": {"Vzz_1e21_V_per_m2": 0.067, "asymmetry": 0.66, "Vzz_axis": "at 83° to its shortest bond (to O)", "isotope": "7Li", "quadrupole_coupling_size_MHz": 0.065, "highest_NQR_line_MHz": 0.035}, "Li7": {"Vzz_1e21_V_per_m2": 0.152, "asymmetry": 0.41, "Vzz_axis": "at 26° to its shortest bond (to O)", "isotope": "7Li", "quadrupole_coupling_size_MHz": 0.147, "highest_NQR_line_MHz": 0.075}, "Li8": {"Vzz_1e21_V_per_m2": 0.057, "asymmetry": 0.64, "Vzz_axis": "at 90° to its shortest bond (to O)", "isotope": "7Li", "quadrupole_coupling_size_MHz": 0.055, "highest_NQR_line_MHz": 0.029}, "Fe1": {"Vzz_1e21_V_per_m2": 0.42, "asymmetry": 0.63}, "Fe2": {"Vzz_1e21_V_per_m2": 3.78, "asymmetry": 0.54}, "Fe3": {"Vzz_1e21_V_per_m2": 2.36, "asymmetry": 0.94}, "Fe4": {"Vzz_1e21_V_per_m2": -3.59, "asymmetry": 0.97}, "O1": {"Vzz_1e21_V_per_m2": -2.32, "asymmetry": 0.86, "isotope": "17O", "quadrupole_coupling_size_MHz": 1.44, "highest_NQR_line_MHz": 0.389}, "O2": {"Vzz_1e21_V_per_m2": -6.49, "asymmetry": 1.0, "isotope": "17O", "quadrupole_coupling_size_MHz": 4.02, "highest_NQR_line_MHz": 1.06}, "O3": {"Vzz_1e21_V_per_m2": -2.17, "asymmetry": 0.11, "isotope": "17O", "quadrupole_coupling_size_MHz": 1.34, "highest_NQR_line_MHz": 0.402}, "O4": {"Vzz_1e21_V_per_m2": 2.88, "asymmetry": 0.85, "isotope": "17O", "quadrupole_coupling_size_MHz": 1.79, "highest_NQR_line_MHz": 0.484}, "O5": {"Vzz_1e21_V_per_m2": 7.56, "asymmetry": 0.32, "isotope": "17O", "quadrupole_coupling_size_MHz": 4.68, "highest_NQR_line_MHz": 1.38}, "O6": {"Vzz_1e21_V_per_m2": 7.56, "asymmetry": 0.25, "isotope": "17O", "quadrupole_coupling_size_MHz": 4.68, "highest_NQR_line_MHz": 1.39}, "O7": {"Vzz_1e21_V_per_m2": -6.84, "asymmetry": 0.85, "isotope": "17O", "quadrupole_coupling_size_MHz": 4.23, "highest_NQR_line_MHz": 1.15}, "O8": {"Vzz_1e21_V_per_m2": 7.01, "asymmetry": 0.13, "isotope": "17O", "quadrupole_coupling_size_MHz": 4.34, "highest_NQR_line_MHz": 1.3}, "O9": {"Vzz_1e21_V_per_m2": 7.41, "asymmetry": 0.02, "isotope": "17O", "quadrupole_coupling_size_MHz": 4.59, "highest_NQR_line_MHz": 1.38}, "O10": {"Vzz_1e21_V_per_m2": -7.39, "asymmetry": 0.81, "isotope": "17O", "quadrupole_coupling_size_MHz": 4.57, "highest_NQR_line_MHz": 1.25}, "O11": {"Vzz_1e21_V_per_m2": 6.69, "asymmetry": 0.67, "isotope": "17O", "quadrupole_coupling_size_MHz": 4.14, "highest_NQR_line_MHz": 1.16}}}, "structure": {"cell": {"a": 5.025, "b": 5.068, "c": 8.807, "alpha": 74, "beta": 83.59, "gamma": 79.1}, "sites": [["Li", "1a", 0, 0, 0], ["Li", "1a", -0.0016, 0.546, 0.3997], ["Li", "1a", 0.0202, 0.2705, 0.7124], ["Li", "1a", 0.2592, 0.0151, 0.4783], ["Li", "1a", 0.4795, 0.4395, 0.5397], ["Li", "1a", 0.5016, 0.1058, 0.8756], ["Li", "1a", 0.5608, 0.7611, 0.2045], ["Li", "1a", 0.7622, 0.5365, 0.9595], ["Fe", "1a", 0.2564, 0.6896, 0.7878], ["Fe", "1a", 0.2669, 0.4096, 0.116], ["Fe", "1a", 0.7248, 0.1902, 0.2998], ["Fe", "1a", 0.7605, 0.8436, 0.6254], ["O", "1a", 0.1206, 0.6369, 0.5892], ["O", "1a", 0.1527, 0.3517, 0.9189], ["O", "1a", 0.3634, 0.753, 0.0107], ["O", "1a", 0.3688, 0.393, 0.331], ["O", "1a", 0.3806, 0.0222, 0.6798], ["O", "1a", 0.603, 0.5033, 0.7495], ["O", "1a", 0.6319, 0.1467, 0.1091], ["O", "1a", 0.6515, 0.8381, 0.4064], ["O", "1a", 0.8578, 0.2028, 0.4844], ["O", "1a", 0.8892, 0.4893, 0.1878], ["O", "1a", 0.9062, 0.8935, 0.8208]], "relaxed_in": "r²SCAN+U (U = 2.5 eV on Fe)", "starting_structure": "a calculated one from the Open Quantum Materials Database"}, "ground_state": {"method": "r²SCAN+U", "program": "dft", "energy_above_hull_meV_per_atom": 31, "magnetic_order": "antiferromagnetic"}, "notes_on_the_results": {"notes": ["Where the asymmetry is near 1, Vzz's sign and axis say little.", "The remaining notes are on the crystal's structure and ground state.", "The electrons with a U may settle in several states, and this is the lowest that a search found in this cell."]}, "run_times": {"this_property": ["r²SCAN+U single point with electric field gradients (46 atoms, 112 k-points, spin-polarised): 2.1 min on 16 vCPUs (AMD EPYC)."]}}